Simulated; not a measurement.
{"formula": "Sr4PtAu3", "space_group": "Pmm2", "property": "Mössbauer parameters", "of": {"nucleus": "197Au"}, "method": {"name": "r²SCAN", "program": "dft", "known_error": "Those of linear gold(I) were 11 to 38% too small, and those of square-planar gold(III) up to 1.9 mm/s off, most of all where the measured one is near zero."}, "notes": ["Spin–orbit coupling is left out, which can move the gradients at and beside Pt and Au. In our tests it moved some heavy elements' by next to nothing, and Bi's in Bi₂Se₃ by over half.", "Where the asymmetry is near 1, the signs and Vzz's axis say little.", "The line was fitted to shifts from −1.47 to +2.45 mm/s, so one outside that range may be further off."], "structure": {"cell": {"a": 4.301, "b": 4.658, "c": 11.45}, "sites": [["Sr", "1a", 0, 0, 0], ["Sr", "1b", 0, 0.5, 0.2898], ["Sr", "1c", 0.5, 0, 0.5184], ["Sr", "1d", 0.5, 0.5, 0.7862], ["Pt", "1a", 0, 0, 0.7241], ["Au", "1b", 0, 0.5, 0.575], ["Au", "1c", 0.5, 0, 0.2247], ["Au", "1d", 0.5, 0.5, 0.0727]], "relaxed_in": "r²SCAN", "starting_structure": "a calculated one from the Alexandria database"}, "values": {"sites": {"Au1": {"isomer_shift_mm_per_s": null, "quadrupole_splitting_mm_per_s": 1.93, "Vzz_1e21_V_per_m2": 17.5, "asymmetry": 0.5, "Vzz_axis": "along a"}, "Au2": {"isomer_shift_mm_per_s": null, "quadrupole_splitting_mm_per_s": 1.55, "Vzz_1e21_V_per_m2": 14.4, "asymmetry": 0.3, "Vzz_axis": "along a"}, "Au3": {"isomer_shift_mm_per_s": null, "quadrupole_splitting_mm_per_s": 1.51, "Vzz_1e21_V_per_m2": 12.4, "asymmetry": 0.98}}}, "ground_state": {"method": "r²SCAN", "program": "dft", "energy_above_hull_meV_per_atom": 6, "magnetic_order": "none"}, "notes_on_the_results": {"notes": ["The parameters are for atoms at rest. Velocities are for the γ ray of 77.3 keV. The splitting has the sign of eQVzz, for the ground level's tabulated quadrupole moment Q of +547 mb (Stone, IAEA, INDC(NDS)-0833, 2021). A site's number counts its element's sites in the structure's order.", "At Au1 the isomer shift comes out as +6.64 mm/s.", "At Au2 the isomer shift comes out as +6.51 mm/s.", "At Au3 the isomer shift comes out as +6.66 mm/s.", "At Au3 the asymmetry is so near 1 that the quadrupole splitting and Vzz have no sign.", "By Löwdin's projections in the DFT code, Au1's d orbitals hold 9.69 electrons, and dxy + dx²−y² − (dxz + dyz)/2 − dz² is −0.01, with z along the axis of Vzz; Au2's d orbitals hold 9.71 electrons, and dxy + dx²−y² − (dxz + dyz)/2 − dz² is −0.01, with z along the axis of Vzz; Au3's d orbitals hold 9.71 electrons, and dxy + dx²−y² − (dxz + dyz)/2 − dz² is −0.01, with z along the axis of Vzz. These counts move charge from anions to cations, so they compare only between sites with like neighbours, and to about 0.03 electron. A positive imbalance makes Vzz more positive, but uneven p orbitals, which aren't counted, often outweigh it.", "The isomer shift is against a source in Pt, from the density at the nucleus by a straight line that is fitted to the measured shifts of 12 sites. It misses those by nearly a fifth of their range, so the shift isn't given as a value."]}, "run_times": {"this_property": ["r²SCAN single point with electric field gradients (8 atoms, 1,680 k-points): 5.4 min on 4 vCPUs (Intel Xeon).", "r²SCAN single point with electric field gradients on a coarser k-mesh as a check (8 atoms, 792 k-points): 4.5 min on 4 vCPUs (Intel Xeon).", "r²SCAN single point (8 atoms, 384 k-points): 52 s on 4 vCPUs (AMD EPYC).", "Together these used 43 vCPU-minutes."]}}